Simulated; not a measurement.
{"formula": "InAlSb2", "space_group": "R3m", "property": "Seebeck coefficient against doping and temperature", "of": {"carriers": "electrons"}, "method": {"name": "Boltzmann equation at a constant relaxation time, on HSE06's bands with spin–orbit coupling, as our own script fitted them to its levels and r²SCAN's", "program": "The DFT code and BoltzTraP2 26.3.1", "known_error": "In our tests on 16 doped crystals with gaps under 1 eV in r²SCAN, it missed 66 measured coefficients by 20 μV/K in the median, and nine in ten by under 70."}, "notes": ["BoltzTraP2 interpolated the bands from 280 k-points that symmetry leaves distinct, and misses further points near the edges by about 1 meV.", "Each mass is that of one parabolic band with as many electrons and the same conductivity or Seebeck coefficient.", "The values without an axis are for grains of all orientations side by side.", "While one sign of carrier conducts, the coefficient depends on how the relaxation time changes with energy, and not on its length. The second set of values has scattering in proportion to the density of states, which in doped crystals missed measurements by more, nearly always falling short, and sometimes had the wrong sign.", "Doping only moves the Fermi level in the static crystal's bands, which is crude at 10²¹ per cm³. Phonon drag and polarons are left out, and whether the crystal can be so doped or so heated isn't calculated.", "The remaining notes are on the crystal's structure and ground state.", "Without spin–orbit coupling, a narrow gap in r²SCAN+rVV10 of a compound of Sb, Te, Hg or Tl can be too wide as well as too narrow.", "With spin–orbit coupling a gap in r²SCAN+rVV10 is usually too narrow, so it needn't be nearer the real one than the gap without."], "caution": "Some of these results are doubtful; see the notes after them.", "values": {"net_doping_per_cm3": [1e+18, 1e+19, 1e+20, 1e+21], "seebeck_coefficient_microvolt_per_K": {"300 K": [-263, -172, -81, null], "600 K": [-470, -294, -151, -65], "900 K": [-567, -379, -210, -99]}, "seebeck_coefficient_with_scattering_by_density_of_states_microvolt_per_K": {"300 K": [-127, 5, -26, null], "600 K": [-273, -100, -37, -10], "900 K": [-373, -188, -65, -20]}, "seebeck_coefficient_by_axis_microvolt_per_K": {"a": {"300 K": [-255, -163, -83, null], "600 K": [-464, -290, -154, -66], "900 K": [-566, -380, -214, -100]}, "c": {"300 K": [-290, -198, -78, null], "600 K": [-485, -302, -144, -63], "900 K": [-568, -377, -201, -97]}}, "conductivity_over_relaxation_time_1e18_per_ohm_m_s": {"300 K": [0.26, 1.9, 14, null], "600 K": [0.17, 1.6, 13, 90], "900 K": [0.14, 1.3, 12, 88]}, "conductivity_over_relaxation_time_by_axis_1e18_per_ohm_m_s": {"a": {"300 K": [0.3, 2.1, 15, null], "600 K": [0.18, 1.7, 14, 100], "900 K": [0.15, 1.4, 13, 98]}, "c": {"300 K": [0.18, 1.5, 13, null], "600 K": [0.14, 1.3, 12, 69], "900 K": [0.12, 1.1, 10, 68]}}, "undoped_seebeck_coefficient_microvolt_per_K": {"600 K": -336, "900 K": -246}, "undoped_seebeck_coefficient_with_scattering_by_density_of_states_microvolt_per_K": {"600 K": -542, "900 K": -302}, "undoped_seebeck_coefficient_by_axis_microvolt_per_K": {"a": {"600 K": -256, "900 K": -199}, "c": {"600 K": -611, "900 K": -393}}, "undoped_conductivity_over_relaxation_time_1e18_per_ohm_m_s": {"600 K": 0.00035, "900 K": 0.016}, "undoped_conductivity_over_relaxation_time_by_axis_1e18_per_ohm_m_s": {"a": {"600 K": 0.00041, "900 K": 0.018}, "c": {"600 K": 0.00024, "900 K": 0.012}}, "undoped_carriers_of_each_sign_per_cm3": {"600 K": 1400000000000000.0, "900 K": 7.6e+16}, "fermi_level_above_the_conduction_band_bottom_eV": {"300 K": [0.01, 0.09, 0.22, null], "600 K": [-0.09, 0.03, 0.19, 0.49], "900 K": [-0.24, -0.06, 0.15, 0.46]}, "conductivity_mass_in_electron_masses": {"300 K": [0.11, 0.15, 0.2, null], "600 K": [0.17, 0.18, 0.22, 0.31], "900 K": [0.21, 0.21, 0.24, 0.32]}, "seebeck_mass_in_electron_masses": {"300 K": [0.16, 0.35, 0.61, null], "600 K": [0.42, 0.48, 0.67, 1.1], "900 K": [0.61, 0.64, 0.75, 1.2]}, "highest_power_factor_over_relaxation_time_1e10_W_per_m_K2_s": {"300 K": 9.3, "600 K": 39, "900 K": 86}, "doping_at_that_power_factor_per_cm3": {"300 K": 4e+20, "600 K": 1e+21, "900 K": 1e+21}, "seebeck_coefficient_at_that_power_factor_microvolt_per_K": {"300 K": -45, "600 K": -65, "900 K": -99}, "with_a_coefficient_of_at_least_100_microvolt_per_K": {"highest_power_factor_over_relaxation_time_1e10_W_per_m_K2_s": {"300 K": 9.2, "600 K": 34, "900 K": 86}, "doping_at_that_power_factor_per_cm3": {"300 K": 6e+19, "600 K": 3e+20, "900 K": 1e+21}, "seebeck_coefficient_at_that_power_factor_microvolt_per_K": {"300 K": -100, "600 K": -101, "900 K": -100}}, "gap_of_these_bands_eV": 0.91}, "structure": {"cell": {"a": 4.48, "c": 21.959}, "sites": [["In", "3a", 0, 0, 0], ["Al", "3a", 0, 0, 0.4989], ["Sb", "3a", 0, 0, 0.1285], ["Sb", "3a", 0, 0, 0.6199]], "relaxed_in": "r²SCAN+rVV10", "starting_structure": "a calculated one from the Alexandria database"}, "ground_state": {"method": "r²SCAN+rVV10", "program": "dft", "energy_above_hull_meV_per_atom": 15, "magnetic_order": "none"}, "notes_on_the_results": {"notes": ["The bands are r²SCAN's, corrected by a fit to HSE06's own levels at 58 k-points. Near the edges the fit misses a point that is left out of it by about 3 meV, on average.", "The bands have a gap of 0.91 eV, against a gap of 0.72 eV in r²SCAN with spin–orbit coupling.", "Within 0.3 eV of their bottom, the conduction bands have minima at Γ (one valley), at the zone-boundary point k = (0, 0.5, 1) (3 valleys, 0.10 eV higher) and at Γ (one valley, 0.27 eV higher). Here k is in the reciprocal axes of the conventional cell. Valleys with a barrier of under 15 meV between them count as one.", "The undoped values hang on the gap, and the coefficient above all on the assumption that electrons and holes have the same relaxation time. At 600 and 900 K they hold only for a perfect crystal, since a real one's defects can outnumber so few carriers. At 300 K the gap is too wide for the sums to give them.", "A null Seebeck coefficient at one doping is where the Fermi level would lie over 0.5 eV beyond the gap, which wasn't calculated.", "The highest power factor is sought among the dopings of 10¹⁷ to 10²¹ per cm³ that give the coefficient the carriers' own sign, and leave the Fermi level within 0.5 eV of the gap. At 600 and 900 K it is still rising at one of those limits. At 300, 600 and 900 K its coefficient is under 100 μV/K in size, so the carriers' own conduction of heat would leave a poor thermoelectric.", "The remaining notes are on the crystal's structure and ground state.", "The crystal lies 15 meV per atom above another structure of this formula, one from Alexandria in space group I-42d."]}, "run_times": {"this_property": ["r²SCAN single point, 2 runs (4 atoms): 4 s (108 k-points) and 7 s (338 k-points) on 4 vCPUs (AMD EPYC).", "r²SCAN single point with band energies, 2 runs (4 atoms, 196 k-points): 6 s (bands at 3 k-points) and 10 s (bands at 98 k-points) on 4 vCPUs (AMD EPYC).", "r²SCAN+SOC single point with band energies, 4 runs (4 atoms, 196 k-points): from 14 s (bands at 10 k-points) to 21 s (bands at 42 k-points) on 4 vCPUs (AMD EPYC), summing to 67 s.", "r²SCAN+SOC single point with band energies, 2 runs (4 atoms, 196 k-points): 16 s (bands at 133 k-points) and 20 s (bands at 132 k-points) on 16 vCPUs (AMD EPYC).", "Gaussian-process model of a hybrid's correction to the bands, 3 runs: 1 to 2 s each on 4 vCPUs (Intel Xeon), summing to 5 s.", "HSE06+SOC single point with band energies, 2 runs (4 atoms, 64 k-points, light settings): 79 s (bands at 28 k-points) and 83 s (bands at 20 k-points) on 16 vCPUs (AMD EPYC).", "BoltzTraP2, band interpolation and Boltzmann transport (4 atoms, 12 bands, 280 irreducible k-points): 17 s on 4 vCPUs (Intel Xeon).", "BoltzTraP2, band interpolation and search for valleys (4 atoms, 12 bands, 280 irreducible k-points): 16 s on 4 vCPUs (Intel Xeon).", "Together these used 62 vCPU-minutes."]}}